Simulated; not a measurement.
{"formula": "PaGeO4Br", "space_group": "C2/m", "property": "refractive index and optical absorption", "method": {"name": "r²SCAN by independent particles, moved to HSE06's gap, without excitons, local fields, phonons or spin–orbit coupling", "program": "dft", "known_error": "In our tests on 54 crystals with direct gaps over 1.2 eV, it missed the refractive index measured below the gap by 3% on average, while Abbe numbers were about a quarter too high, and absorption near the edge was often only half the measured."}, "notes": ["If p, d or f levels of Pa form a band edge, spin–orbit coupling mixes them, which can brighten a weak or forbidden transition, though not one that parity forbids, and can shrink the spread between polarisations. r²SCAN misplaces the f levels of Pa, so the transitions from or to them are unreliable.", "The onsets share the error of HSE06's gap. In our three tests on gaps that end in an empty f level, HSE06 without spin–orbit coupling lay 0 to 1.1 eV above the measured optical gap.", "Coordinates of k are in the reciprocal axes of the conventional cell.", "The remaining notes are on the crystal's structure and ground state.", "Few compounds of Pa have been made, so a missing competing phase is likelier than usual.", "Where empty 5f levels set the gap, that in r²SCAN can be far narrower than a hybrid functional's, and we haven't tested it against measurement.", "With spin–orbit coupling a gap in r²SCAN is usually too narrow, so it needn't be nearer the real one than the gap without."], "caution": "Some of these results are doubtful; see the notes after them.", "values": {"refractive_index_at_long_wavelengths": 2.06, "electronic_permittivity": 4.26, "refractive_index_at_589_nm": 2.15, "refractive_index_at_589_nm_by_polarisation": {"along b": 2.02, "at 5° from c": 2.16, "nearly perpendicular to the bc plane": 2.25}, "birefringence_at_long_wavelengths": 0.189, "birefringence_at_589_nm": 0.233, "abbe_number": 16, "onset_of_direct_absorption_at_1_per_μm_eV": 3.3, "onset_above_band_gap_eV": 0.26, "onset_of_direct_absorption_at_10_per_μm_eV": 3.61, "direct_absorption_at_589_nm_per_μm": 0, "efficiency_of_an_ideal_solar_cell_0.5_μm_thick_by_direct_absorption_percent": 2.9}, "structure": {"cell": {"a": 10.325, "b": 6.893, "c": 6.799, "beta": 106.71}, "sites": [["Pa", "4i", 0.249, 0, 0.1462], ["Ge", "4i", 0.365, 0, 0.731], ["O", "4i", 0.2957, 0, 0.4667], ["O", "4i", 0.46, 0, 0.2057], ["O", "8j", 0.1989, 0.3095, 0.1483], ["Br", "4i", 0.0137, 0, 0.7587]], "relaxed_in": "r²SCAN", "starting_structure": "a calculated one from the Alexandria database"}, "ground_state": {"method": "r²SCAN", "program": "dft", "energy_above_hull_meV_per_atom": 64, "magnetic_order": "none"}, "notes_on_the_results": {"notes": ["Every transition is moved up by 1.00 eV, which makes the least direct gap 3.05 eV, as in HSE06. That is also its band gap.", "The transition across r²SCAN's least direct gap, at a point near k = (0, 0.46, 0), is weak: its Kane energy 2|p|²/m is 0.01 eV, as a mean over polarisations. No transition at that point up to 3.0 eV higher has a mean Kane energy of 1 eV.", "Some polarisation reaches 1 per μm at 3.06 eV, and each has done so by 3.42 eV. But they don't all reach it at once until 3.58 eV.", "Up to 10 eV, the mean ε₂, smoothed by 0.1 eV, has a peak of 3.5 at 4.8 eV.", "Sunlight (AM1.5G) offers 1.6 mA/cm² above the band gap of 3.05 eV, of which a film 500 nm thick on a mirror, with no reflection at its front, absorbs 1.2. With only the radiative loss of a perfect absorber with that gap, a film's efficiency would be 2.9%.", "Spin–orbit coupling, which is left out, narrows the least direct gap by 0.13 eV, and may move the onsets by as much."]}, "run_times": {"this_property": ["HSE06 single point with band energies (14 atoms, 48 k-points, bands at 10 k-points): 3.5 min on 16 vCPUs (Intel Xeon).", "r²SCAN single point with independent-particle optics (14 atoms, 72 k-points, 130 bands, k·p interpolation between the k-points): 3.0 min on 4 vCPUs (Intel Xeon).", "r²SCAN single point with independent-particle optics (14 atoms, 72 k-points, 1 k-point for the optics, 46 empty bands): 38 s on 4 vCPUs (Intel Xeon).", "Together these used 70 vCPU-minutes."]}}